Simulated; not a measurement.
{"formula": "C10H12As2Cl4O2S2", "space_group": "P2_1/c", "property": "relaxed structure and formation energy", "method": {"name": "r²SCAN+rVV10", "program": "dft", "known_error": "On molecular and organic crystals with hydrogen in our tests, none with a Hubbard U, it put 14 formation energies 0.1 eV per atom below their measured enthalpies, and made volumes 5% too small, on average. Its competing phases and elements may have used any of our builds. Put on one zero, their energies agreed within 0.13 meV per atom in nine of ten, but about one magnetic run in fifty ended in another state."}, "notes": ["The hull is built from a list of measured and predicted phases of these elements, in the same method. Most of those were relaxed by a learned potential and then loosely by DFT, which in a few left the potential's cell as it was.", "The formation energy leaves out zero-point energy, which matters with so much hydrogen.", "The cohesive energy is relative to free atoms, and not to free molecules.", "An organic compound can lie far above the hull and still keep, since its bonds change only over high barriers.", "The groups are judged by their atoms' distances, and leave out bonds to metals.", "A label such as C1 counts that element's sites, in the structure's order.", "Our list of phases has no other structure of this formula, so none was compared.", "In a crystal of molecules, the gap in r²SCAN+rVV10 was typically 35 to 45% narrower than by G₀W₀ in our tests."], "values": {"formation_energy_eV_per_atom": -0.302, "energy_above_hull_meV_per_atom": 154, "cohesive_energy_eV_per_atom": 4.31, "band_gap_eV": 2.79, "gap_is_direct": false, "least_direct_gap_eV": 2.8, "density_g_per_cm3": 2.09, "volume_Å3_per_atom": 12.9, "magnetic_order": "none", "covalent_groups_of_non_metals_per_formula_unit": {"C10H12As2Cl4O2S2": 1}, "dimensions_of_bonding": 0, "is_polar": false, "nearest_neighbours_Å": {"C–H": 1.08, "C–O": 1.36, "C–C": 1.39, "C–S": 1.84, "As–Cl": 2.22}, "neighbours": {"C1": "1 O at 1.36 Å and 2 C at 1.39 and 1.40 Å", "C2": "3 C (1 at 1.39, 1 at 1.40 and 1 at 1.49 Å)", "C3": "1 H at 1.08 Å and 2 C at 1.39 Å (C–C–C 120°)", "C4": "3 H at 1.09 Å and 1 O at 1.43 Å", "C5": "2 H at 1.09 Å (108° apart), 1 C at 1.49 Å and 1 S at 1.84 Å (C–C–S 114°)", "H1, H2, H3, H4, H5 and H6": "1 C at 1.08 to 1.09 Å", "As": "2 Cl at 2.22 and 2.25 Å and 1 S at 2.23 Å [AsCl₂S trigonal pyramid]", "O": "2 C at 1.36 and 1.43 Å (117° apart)", "S": "1 C at 1.84 Å and 1 As at 2.23 Å (C–S–As 105°)", "Cl1 and Cl2": "1 As at 2.22 to 2.25 Å"}, "lowest_mixture_of_other_formulas": [{"formula": "(H3O)Cl", "space_group": "R3m", "share_of_atoms": 0.312, "formation_energy_eV_per_atom": -0.969, "structure_is_from": "the Materials Project"}, {"formula": "C", "share_of_atoms": 0.266}, {"formula": "CH4", "space_group": "I-43m", "share_of_atoms": 0.234, "formation_energy_eV_per_atom": -0.258, "structure_is_from": "the Materials Project"}, {"formula": "As2S3", "space_group": "P2_1/c", "share_of_atoms": 0.104, "formation_energy_eV_per_atom": -0.172, "structure_is_from": "the Materials Project"}, {"formula": "AsCl3", "space_group": "P2_12_12_1", "share_of_atoms": 0.083, "formation_energy_eV_per_atom": -0.905, "structure_is_from": "the Materials Project"}], "energy_above_that_mixture_meV_per_atom": 154}, "structure": {"cell": {"a": 8.126, "b": 11.562, "c": 9.177, "beta": 106.8}, "sites": [["C", "4e", 0.027, 0.0724, 0.1261], ["C", "4e", 0.128, 0.5119, 0.4269], ["C", "4e", 0.1542, 0.0599, 0.0534], ["C", "4e", 0.2022, 0.1972, 0.3147], ["C", "4e", 0.2619, 0.5263, 0.3472], ["H", "4e", 0.1889, 0.2417, 0.4151], ["H", "4e", 0.2081, 0.5259, 0.2238], ["H", "4e", 0.2299, 0.2598, 0.2355], ["H", "4e", 0.2758, 0.1047, 0.0947], ["H", "4e", 0.3049, 0.1331, 0.348], ["H", "4e", 0.3584, 0.042, 0.8786], ["As", "4e", 0.2276, 0.6989, 0.7706], ["O", "4e", 0.0404, 0.1418, 0.2489], ["S", "4e", 0.3908, 0.659, 0.4016], ["Cl", "4e", 0.1077, 0.6245, 0.9422], ["Cl", "4e", 0.4579, 0.5852, 0.8328]], "relaxed_in": "r²SCAN+rVV10", "before_relaxation": {"source": "a measured one from the Crystallography Open Database", "space_group": "P2_1/c", "cell": {"a": 8.164, "b": 11.735, "c": 9.3, "beta": 106.45}, "sites": [["C", "4e", 0.0274, 0.0736, 0.1217], ["C", "4e", 0.1276, 0.5156, 0.4287], ["C", "4e", 0.1542, 0.0578, 0.0507], ["C", "4e", 0.2029, 0.1977, 0.3075], ["C", "4e", 0.2624, 0.5334, 0.3505], ["H", "4e", 0.187, 0.234, 0.389], ["H", "4e", 0.215, 0.537, 0.249], ["H", "4e", 0.222, 0.249, 0.233], ["H", "4e", 0.243, 0.0945, 0.081], ["H", "4e", 0.289, 0.144, 0.336], ["H", "4e", 0.343, 0.024, 0.872], ["As", "4e", 0.2317, 0.6988, 0.7776], ["O", "4e", 0.0408, 0.1454, 0.2414], ["S", "4e", 0.3891, 0.663, 0.4111], ["Cl", "4e", 0.1136, 0.6228, 0.9418], ["Cl", "4e", 0.4577, 0.5871, 0.8336]]}}, "measured": ["Measured at 173 K: a = 8.164 Å, b = 11.735 Å, c = 9.300 Å and β = 106.45° (Cangelosi et al., Chemical communications (Cambridge, England), 2009; COD 7104764). The relaxed volume is 3.4% smaller. In the measured cell, the relaxed fractional coordinates put every atom but H within 0.11 Å of its measured place, and every H within 0.29 Å. A measured place of H is often rough, above all where it was found with X-rays, which hardly see H and put it too near the atom that it is bonded to."], "notes_on_the_results": {"notes": ["DFT reaches this structure both by itself and after a learned potential has taken the relaxation's first steps. No distortion of lower symmetry was looked for, except any that an order of spins or orbitals brings, so the crystal may be unstable against one.", "The strongest bonds, judged by their lengths, form separate C₁₀H₁₂As₂O₂S₂Cl₄ groups, and the shortest contact between those is H–H at 2.39 Å. Between atoms other than H it is O–Cl at 3.39 Å.", "The formation energy is relative to graphite, H₂ molecules, grey As, O₂ molecules, orthorhombic S₈ and Cl₂ molecules.", "No moments survive from a start with parallel spins.", "The band gap is indirect, from the zone-boundary point k = (0.5, 0, 0) to Γ. The least direct gap lies at Γ. Here k is in the reciprocal axes of the conventional cell."]}, "run_times": {"relaxation_and_ground_state": ["The learned potential PET-MAD, first guess at the structure, which DFT may not use (64 atoms): 46 s on 4 vCPUs (AMD EPYC).", "r²SCAN+rVV10 single point, 2 runs (64 atoms, 12 k-points, spin-polarised): 26 to 27 s each on 16 vCPUs (Intel Xeon).", "r²SCAN+rVV10 relaxation, 4 runs (64 atoms): from 13 s (48 k-points, 2 steps) to 34 s (8 k-points, 9 steps) on 16 vCPUs, summing to 86 s.", "r²SCAN+rVV10 single point with band energies, 2 runs (64 atoms, 12 k-points): 20 s (bands at 63 k-points) and 25 s (bands at 20 k-points) on 16 vCPUs.", "Together these used 52 vCPU-minutes."]}}